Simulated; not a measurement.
{"formula": "SrNiAs", "space_group": "P6_3/mmc", "property": "plasma frequency and Fermi velocity", "method": {"name": "r²SCAN", "program": "The DFT code and BoltzTraP2 26.3.1", "known_error": "In our tests on 28 metals, its plasma frequencies missed the measured ones by 13% in the median and were mostly too high, most of all in the magnets Fe and FeSn, at 1.7 and 2.6 times the measured."}, "notes": ["BoltzTraP2 interpolated the bands from 336 irreducible k-points. The sums over the Fermi surface are at 300 K, without spin–orbit coupling. The plasma frequency is Drude's, unscreened. All electrons are taken to have one mean free path λ, which isn't calculated. Correlations that make electrons heavier are left out.", "These are the figures of the magnetic order that is given, and can change much with that order."], "caution": "The crystal's structure or ground state is in some doubt; see the notes after the results.", "structure": {"cell": {"a": 4.062, "c": 9.042}, "sites": [["Sr", "2a", 0, 0, 0], ["Ni", "2c", "1/3", "2/3", 0.25], ["As", "2d", "1/3", "2/3", 0.75]], "relaxed_in": "r²SCAN", "starting_structure": "a calculated one from the Open Quantum Materials Database"}, "values": {"plasma_frequency_eV": 4.16, "rms_fermi_velocity_1e5_m_per_s": 4.59, "resistivity_times_mean_free_path_1e-16_ohm_m2": 15.3, "lowest_plasma_frequency_eV": 0.96, "highest_plasma_frequency_eV": 5.05, "resistivity_times_mean_free_path_along_best_axis_1e-16_ohm_m2": 10.6, "resistivity_times_mean_free_path_along_worst_axis_1e-16_ohm_m2": 162, "spin_polarisation_of_current_percent": -10}, "ground_state": {"method": "r²SCAN", "program": "dft", "energy_above_hull_meV_per_atom": 10, "magnetic_order": "ferromagnetic", "kind_of_order_is_decided_in_this_method": false}, "notes_on_the_results": {"notes": ["The plasma frequency is 5.05 eV in the ab plane and 0.96 along c, with a root mean square of 4.16.", "The resistivity times λ is 10.6 × 10⁻¹⁶ Ω m² in the ab plane and 162 along c, with a harmonic mean of 15.3.", "The mean plasma frequency is 2.78 eV for the majority spin and 3.09 eV for the minority spin, which add in squares. In these sums the two spins have 0.16 and 0.52 states per eV and atom, with root-mean-square velocities of 6.36 and 3.89 × 10⁵ m/s. With one relaxation time, the current's spin polarisation is 10%, in favour of the minority spin.", "The remaining notes are on the crystal's structure and ground state.", "The magnetic order is undecided, since the lowest states are too close to rank with confidence. DFT often gives a metal weak moments that the real one lacks, so this one's may not be real."]}, "run_times": {"this_property": ["r²SCAN single point with band energies (6 atoms, 864 k-points, bands at 57 k-points, spin-polarised): 23 s on 4 vCPUs (AMD EPYC).", "r²SCAN single point with band energies, 4 runs (6 atoms, 864 k-points, spin-polarised): from 8 s (bands at 336 k-points) to 17 s (bands at 320 k-points) on 16 vCPUs (AMD EPYC), summing to 57 s.", "BoltzTraP2, band interpolation and Boltzmann transport, 3 runs (6 atoms, 8 bands): from 6 s (57 irreducible k-points) to 6 s (336 irreducible k-points) on 4 vCPUs (AMD EPYC), summing to 18 s.", "Together these used 18 vCPU-minutes."]}}